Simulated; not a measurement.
{"formula": "TlSbO4", "space_group": "Cmmm", "property": "band gap", "method": {"name": "HSE06, without phonons or spin–orbit coupling, but for the values that name the coupling", "program": "dft", "known_error": "In our tests on 31 oxides and halides of Zn, Cd, Ga, In, Ge, Sn or Sb, HSE06's gap was nearly always narrower than the measured one, by 0.55 eV on average."}, "notes": ["The change that spin–orbit coupling makes to the gap is from HSE06 made self-consistent with it.", "Coordinates of k are in the reciprocal axes of the conventional cell."], "structure": {"cell": {"a": 6.839, "b": 7.208, "c": 3.216}, "sites": [["Tl", "2a", 0, 0, 0], ["Sb", "2c", 0.5, 0, 0.5], ["O", "4h", 0.2149, 0, 0.5], ["O", "4i", 0, 0.3244, 0]], "relaxed_in": "r²SCAN", "starting_structure": "a calculated one from the Open Quantum Materials Database"}, "values": {"band_gap_eV": 1.22, "gap_type": "indirect", "valence_top_at": "zone-boundary point k = (0.5, 0.5, 0)", "conduction_bottom_at": "Γ", "least_direct_gap_eV": 1.28, "least_direct_gap_at": "Γ", "band_gap_with_spin_orbit_eV": 1.21, "least_direct_gap_with_spin_orbit_eV": 1.27}, "ground_state": {"method": "r²SCAN", "program": "dft", "energy_above_hull_meV_per_atom": 58, "band_gap_eV": 0.34, "band_gap_with_spin_orbit_eV": 0.36, "magnetic_order": "none"}, "notes_on_the_results": {"notes": ["The coupling changes the ground state's gap by at most a third, and on average narrows its direct gaps by under a third of the least one, so the bands are taken not to be inverted by it.", "The remaining notes are on the crystal's structure and ground state.", "The crystal lies 58 meV per atom above another structure of this formula, one built by analogy with a form of TmSbO₄, in space group P2_1/c."]}, "run_times": {"this_property": ["HSE06 single point with band energies (6 atoms, 216 k-points, bands at 3 k-points): 11 s on 16 vCPUs (Intel Xeon).", "HSE06+SOC single point with band energies (6 atoms, 216 k-points, bands at 1 k-point): 50 s on 16 vCPUs (AMD EPYC).", "Together these used 16 vCPU-minutes."]}}